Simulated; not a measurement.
{"formula": "YNi2", "space_group": "Fd-3m", "property": "orbital make-up of the electronic states", "method": {"name": "r²SCAN, with Löwdin's projections of the states", "program": "our DFT code", "known_error": "In our tests on 61 crystals, our DFT code and VASP agreed within 0.05 eV on a centre and 1 point on a share nine times in ten, but another choice of orbitals often changes a share by 10 to 60% of itself, and typically moves a centre by 0.1 eV, or by 0.3 for an early metal's d and 0.7 for a metal's p."}, "notes": ["Our DFT code projects the states on free atoms' orbitals, made orthogonal by Löwdin's method, and our own script averages over energy, so counts and shares are approximate.", "A shell's centre is the mean energy of the middle 80% of its filled states, over all its element's atoms, and its marks are the means around their 10% and 90% points. Its count includes its share of the bonds, so a formally empty shell has one too.", "Energies are from the Fermi level, and states are counted down to −12 eV, or −17 for Y 4d. A shell may have gaps between its marks, so its centre is a mean and needn't be a level. Weight in a distant band can pull a mark far out, and the centre too.", "Densities of states are of both spins, and are converged to about 5%, except beside narrow peaks and in dips. Those at the Fermi level are averaged over about 0.1 eV, so beside a steep edge they take in its tail.", "The rest of the states lies in shells that aren't named, such as most elements' outer s, or in no orbital, as between the atoms. Most metals' empty p shells aren't projected on, so their neighbours' counts and shares take in part of that weight.", "The d shell of Y is wide enough to take in part of the neighbours' states, so its weight in the filled states and at the Fermi level can be too high."], "values": {"filled_shells": {"Y 4d": {"electrons_per_atom": 2.3, "centre_eV": -2.58, "lower_mark_eV": -4.6, "upper_mark_eV": -0.6}, "Ni 3d": {"electrons_per_atom": 8.9, "centre_eV": -1.92, "lower_mark_eV": -3.2, "upper_mark_eV": -0.7}}, "states_at_the_fermi_level_per_eV_per_atom": 0.39, "mean_states_per_eV_per_atom_in_ranges_from_the_fermi_level": {"−1.5 to 0 eV": 1.57, "−0.3 to 0 eV": 0.7, "0 to 0.3 eV": 0.43, "0 to 1.5 eV": 0.72}, "shares_at_the_fermi_level_percent": {"Ni 3d": 51, "Y 4d": 25, "the rest": 23}, "states_at_the_fermi_level_per_eV_per_atom_of_its_element": {"Y 4d": 0.29, "Ni 3d": 0.3}}, "structure": {"origin_choice": 2, "cell": {"a": 7.122}, "sites": [["Y", "8a", 0.125, 0.125, 0.125], ["Ni", "16d", 0.5, 0.5, 0.5]], "relaxed_in": "r²SCAN", "starting_structure": "a calculated one from the Materials Project"}, "ground_state": {"method": "r²SCAN", "program": "our DFT code", "energy_above_hull_meV_per_atom": 5, "magnetic_order": "none"}, "notes_on_the_results": {"notes": ["Within 1.5 eV of the Fermi level the density of states, per eV and atom and averaged over about 0.1 eV, is highest (3.55) at −1.20 eV. It stays above half of that from −1.38 to −0.83 eV. Within 1.5 eV of the Fermi level it is lowest (0.37) at +0.05 eV."]}, "run_times": {"this_property": ["Our DFT code, r²SCAN single point with density of states (6 atoms, 9×9×9 k-mesh, 16×16×16 k-mesh for the density of states): 10 s on 4 vCPUs (AMD EPYC)."]}}